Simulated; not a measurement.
{"step": "CH2NH2* → CH2* + NH2*", "face": "CoSi(100)", "about": "Part of a network of reactions for the thermal atomic layer deposition of CoSi on itself. The slab was cut from the crystal at rev-vdW-DF2's lattice (a = 4.419 Å), and is 7.5 Å thick, with its lowest 50% of atoms held and Co and Si outermost. In rev-vdW-DF2 it had the lowest surface energy, by only 1 to 3%, of 29 endings of 6 low-index faces that aren't polar, each in its smallest cell, at chemical potentials midway between those of the film's equilibria with its two neighbouring solids. In rev-vdW-DF2's tests of this slab with Cl, CO and an adatom, a finer k-mesh than the energies' moved an energy of adsorption by up to 0.008 eV (0.5%), a wider cell (where the site was the same) by 0.005 eV (0.3%), and more held layers by 0.01 eV (0.7%), where the percentages are of those energies' mean size. The clean slab has no moment in rev-vdW-DF2, but r²SCAN+rVV10 has a magnetic state that is 20 meV an atom lower, which isn't used.", "method": "Plane-wave PAW DFT in our DFT code. rev-vdW-DF2 made the structures and vibrations, from starts that learned potentials proposed, and r²SCAN+rVV10, optB88-vdW and RPBE are single points on those structures. optB88-vdW is close kin to rev-vdW-DF2, so their agreement shows little, and RPBE has no dispersion, so it binds large fragments too weakly. A star marks what is adsorbed. Each fragment is alone in its cell on a clean face, where a film that grows is crowded and rough. Energies are electronic, with no zero-point energy unless they say so. The slab is Co48Si48, with its lowest 48 atoms held, in a cell of 1.17 nm² by 22.5 Å, with a dipole correction. Its k-mesh is 2×2 shifted for structures and 3×3 for energies, which are extrapolated from a Gaussian smearing of 0.2 eV. Each energy had a search for lower electronic states. rev-vdW-DF2's also tested for a magnet, and the other methods have spin only where it found one. Wavenumbers are with the slab held still, so by the reduced mass the stretch of a bond to one of its atoms is too low, by up to about half where that atom is much the lighter. Reactants and products are each at their lowest found, and apart, from runs that aren't among those timed here. Atoms count as bonded within 1.22 times the sum of their covalent radii plus 0.1 Å, and hollows of different stacking aren't told apart.", "search": "The learned potential PET-MAD began 18 scans and 40 guesses with the bonds half made, and refined the lowest, which it also tried at 24 other places. Another learned potential climbed from 32 copies of the lowest tops. DFT tried 2 of the lowest paths, and a lower one may exist. Moves between sites and conformers are taken to be faster than the step. One calculator jumped between all these structures, which is the likely cause of any warning on its trajectory's energy.", "known_errors": ["Against 15 barriers of small molecules on Ru, Rh, Ir and NiAl, derived from measurements (three are those of functionals that match molecular beams, one of them RPBE), the mean absolute error was 0.41 eV (46% of the mean size) in rev-vdW-DF2, 0.50 (55%) in r²SCAN+rVV10, 0.35 (39%) in optB88-vdW and 0.16 (18%) in RPBE. On average rev-vdW-DF2 put the 7 from the gas 0.56 eV (77%) too low, the 5 splittings on the surface 0.29 eV (31%) too low and the 3 recombinations 0.28 eV (22%) too high. In rev-vdW-DF2, 29 differences between them of over 0.2 eV (0.87 on average) were 58% off, and 86% had the right sign. So rev-vdW-DF2 missed our pass mark (0.2 eV and 25%, with differences under 50% off and 85% right in sign). RPBE met it. Trends between faces are barely tested. No measured case had a halogen, a precursor or a large ligand, or was on Mo or a silicide.", "A random 162 steps were searched again on PET-MAD alone, about three times as hard and from another seed. In rev-vdW-DF2 its top was over 0.1 eV lower (about 14% of a typical barrier) in 24, and that much higher in 11. Only 10 of the lower ones were converged saddles that lead to the products, and those were at most 0.5 eV lower.", "As a test of the program alone, VASP made r²SCAN+rVV10 single points on the same structures for 1099 steps of smaller fragments without spin. Its barriers differed from our DFT code's by a mean 0.004 eV (0.6% of their mean size), and by at most 0.03."], "outcome": "The top is a saddle that was converged on DFT's forces, with a negative curvature along its mode. DFT relaxations from its two sides gave the structures before and after it. Those could stop at 0.05 eV/Å, so either may be a shelf and no true minimum.", "top_above_the_reactants_eV": {"rev-vdW-DF2": 1.01, "r²SCAN+rVV10": 1.06, "optB88-vdW": 0.98, "RPBE": 1.02, "range": "0.08 eV, 8% of their mean size (0.08 eV without RPBE)"}, "reaction_energy_eV": {"rev-vdW-DF2": -0.32, "r²SCAN+rVV10": -0.35, "optB88-vdW": -0.34, "RPBE": -0.33, "range": "0.03 eV, 9% of their mean size (0.03 eV without RPBE)", "signs": "agree"}, "rates": {"about": "By transition-state theory, at kT/h over the highest in free energy of the top and the two sides, with no tunnelling, diffusion or count of equivalent paths. Where two fragments meet, a constant is per site, and is to be multiplied by both coverages. The adsorbate's atoms vibrate harmonically on a rigid slab, with imaginary modes and those under 50 cm⁻¹ raised to that, which understates the entropy of what is loosely bound.", "°C": [200, 300, 400], "forward": {"rev-vdW-DF2_zero_point_change_to_the_top_eV": -0.16, "rev-vdW-DF2_prefactor_over_the_top_at_300_°C_per_s": "2.6e+13", "log10_rate_constant_per_s": {"rev-vdW-DF2": [4.2, 5.9, 7.2], "r²SCAN+rVV10": [3.7, 5.5, 6.8], "optB88-vdW": [4.5, 6.2, 7.4], "RPBE": [4.1, 5.9, 7.1], "range": [0.8, 0.7, 0.6], "range_without_RPBE": [0.8, 0.7, 0.6]}}, "backward": {"rev-vdW-DF2_zero_point_change_to_the_top_eV": -0.05, "rev-vdW-DF2_prefactor_over_the_top_at_300_°C_per_s": "2.5e+13", "log10_rate_constant_per_s": {"rev-vdW-DF2": [-0.2, 2.2, 3.9], "r²SCAN+rVV10": [-1.1, 1.5, 3.3], "optB88-vdW": [-0.1, 2.3, 4.0], "RPBE": [-0.4, 2.0, 3.8], "range": [1.0, 0.8, 0.7], "range_without_RPBE": [1.0, 0.8, 0.7]}}}, "in_rev-vdW-DF2": {"apart": {"CH2NH2*": "C to 1 Si; N to 1 Co", "CH2*": "C to 1 Co and 1 Si", "NH2*": "N to 1 Co and 1 Si"}, "along_the_path": {"before": {"eV_against_the_top_on_the_structures_mesh": -0.8, "parting_C1–N4_Å": 1.52, "bonded": "C to 1 Co; N to 1 Si"}, "top": {"eV_against_the_top_on_the_structures_mesh": 0.0, "parting_C1–N4_Å": 2.28, "bonded": "C to 1 Co; N to 1 Si"}, "after": {"eV_against_the_top_on_the_structures_mesh": -0.55, "parting_C1–N4_Å": 3.04, "bonded": "C to 1 Co; N to 1 Co and 1 Si"}}, "at_the_top": {"bonds_to_the_slab_Å": {"C1–Co(s)": [1.81], "N4–Si(s)": [1.8]}, "own_bonds_Å": {"C1–H2": 1.1, "C1–H3": 1.1, "N4–H5": 1.02, "N4–H6": 1.02}, "bader_charge_e": -0.72, "bader_charges_e": {"C1": -0.2, "H2": 0.03, "H3": 0.04, "N4": -1.35, "H5": 0.38, "H6": 0.38}, "work_function_eV": {"clean": 4.79, "with_it": 4.23}, "d_band_centre_of_the_bonded_atoms_when_clean_eV": -1.05, "largest_move_of_a_slab_atom_Å": 0.18, "wavenumbers_cm-1": "245i 108 123 187 424 527 556 592 646 685 744 942 1334 1486 2947 3041 3378 3486", "structure_Å": "C1 0.00 0.00 1.83; H2 0.38 0.86 2.40; H3 -0.42 -0.78 2.48; N4 -2.06 0.97 1.88; H5 -2.86 0.48 2.30; H6 -1.86 1.84 2.36; Co(s) 0.39 -0.20 0.07; Si(s) -1.77 0.86 0.11"}}, "doubts": ["Some of these results are doubtful; see the notes after them."], "notes_on_the_results": {"doubts": ["NH2* has a moment, but r²SCAN+rVV10 would make the whole slab a magnet. So that method ran without spin, and its energy includes rev-vdW-DF2's change with spin, of -0.00 eV."]}, "run_times": ["a search for a fragment's poses with the learned potential PET-MAD (102 atoms): 333 s on 16 vCPUs (AMD EPYC).", "a search for a step's saddles with the learned potential PET-MAD (102 atoms): 1,682 s on 16 vCPUs (AMD EPYC).", "rev-vdW-DF2 search for a saddle and its ends in our DFT code, with the learned potential PET-MAD choosing the steps (102 atoms): 890 s on 16 vCPUs (AMD EPYC).", "rev-vdW-DF2 relaxation of a slab in our DFT code (96 atoms): 26 s on 16 vCPUs (AMD EPYC).", "rev-vdW-DF2 single point on a slab in our DFT code, with a search for lower electronic states, 3 runs (96 to 102 atoms): 20 to 743 s each on 16 vCPUs (AMD EPYC).", "r²SCAN+rVV10 single point on a slab in our DFT code, with a search for lower electronic states, 2 runs (96 to 102 atoms): 140 to 217 s each on 16 vCPUs (AMD EPYC).", "optB88-vdW single point on a slab in our DFT code, with a search for lower electronic states, 2 runs (96 to 102 atoms): 38 to 88 s each on 16 vCPUs (AMD EPYC).", "RPBE single point on a slab in our DFT code, with a search for lower electronic states, 2 runs (96 to 102 atoms): 33 to 72 s each on 16 vCPUs (AMD EPYC).", "searches for saddles and their ends with a learned potential, and not DFT (102 atoms): 23 s on one shared H100.", "rev-vdW-DF2 force constants of an adsorbate by finite differences in our DFT code (102 atoms): 844 s on 16 vCPUs (AMD EPYC)."]}